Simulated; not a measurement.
{"material": "Hf0.5Zr0.5O2 with Ag on 6.25% of the cation sites and compensating vacancies on 4.69% of the O sites, stress-free", "series": ["Hf0.5Zr0.5O2 with 2 X on cation sites and 3 anion vacancies, in a cell of 32 formula units, stress-free: the element X changes", "Fluorite oxides with 2 Ag on cation sites and 3 anion vacancies, in a cell of 32 formula units, stress-free: the host changes"], "method": "Plane-wave PAW DFT in our DFT code, with static nuclei, in a neutral periodic cell of 32 formula units, Hf15Zr15Ag2O61. Structures were searched with the learned potential PET-MAD, which also proposed the steps, and relaxed on r²SCAN+rVV10's forces at the k-point (¼, ¼, ¼). Values in r²SCAN, PBEsol and LDA are each relaxed again in that functional, on its own lattice, and HSE06's are single points on the r²SCAN+rVV10 structures. Energies, gaps and charges are taken on four k-points that include Γ, after a search for lower electronic states, which also tries spin in the main method, and in the others if the gap is narrow. A gap is between the last filled and the first empty level there, a defect's included. The smooth cutoff is centred at 570 eV, or 510 eV in HSE06. The cell's edges are free and its angles held, but for the monoclinic phase's own. The polar phase's long axis is a, its polar and spacer layers alternate along b, and its polar axis is c. Space groups are those of the pure oxides. Each phase was tested for a plateau by relaxing its atoms further, towards 0.001 eV/Å, and then its cell if they moved, and any fall of over 0.5 meV per formula unit was kept. The cations are in one fixed quasi-random arrangement. Coordinations are Hoppe's effective ones, with their weighted bond lengths. PET-MAD tried each compensating vacancy or guest anion on each site in turn, separately in each stress-free phase. With several such vacancies that reaches only a few of their arrangements, so a phase's lowest one may lie several to tens of meV per formula unit under the one that is given. The search for the tetragonal phase leans against forms in which Hf and Zr lose their eighth bond, and of two searches for a sevenfold phase, one that keeps it whole is preferred to one that half collapses. Two cells' levels are lined up by the mean electrostatic potential at their O atoms. There is no vibrational, surface or interface energy.", "known_errors": ["The checks against measurements give mean differences, for r²SCAN+rVV10 unless another method is named. Our marks were set beforehand. A value's is in brackets, and changes between compositions or stresses have to be within 50% of their size, with 80% going the right way.", "The polar phase's lattice constants, against measured ones of HfO2 with Ce, Y or Zr and of ZrO2: 0.6% off on 16 values (mark 1%). This met our marks.", "The HSE06 gap, against a film of Hf0.5Zr0.5O2: 6% too high on 1 value (mark 10%). This met our marks.", "The tetragonal phase's energy over the monoclinic's at 0 K, against the heats of that change in hot HfO2 and ZrO2: 28% too high on 2 values (mark 30%); the change is 98% off. This missed our marks.", "Whether the dopants with which one lab found a high remanent polarisation (Y, La, Sr, Ba, Nd, Sm and Er) favour polar over monoclinic HfO2, at 6.25%, more than those with a low one (Al, Ga, In, Mg, Co and Ni): 42 of 42 pairs go the right way. This met our marks. The order within either group wasn't tested.", "Which way HfO2's phases move with more Y, Sr, Ba, Mg or Ce, against experiment: 5 of 6 go the right way. This met our marks. The wrong one is Mg's.", "Other dopants weren't checked, nor the effects of vacancies or strain.", "VASP's r²SCAN+rVV10 differs by 6% on 23 energies (of 36 meV per formula unit on average).", "In undoped crystals, on 33 energies (of 47 meV per formula unit on average), the differences from the RPA are 6% for r²SCAN+rVV10, 33% for r²SCAN, 13% for PBEsol, 35% for LDA and 50% for HSE06.", "A doped cell's stress-free phases are searched twice, the second time harder. So a lower form may remain.", "Another quasi-random arrangement of the dopants changed 84 energies between phases by 24% on average, and 28 meV per formula unit at most."], "doubts": ["Some of these results are doubtful; see the notes after them."], "energy_over_the_polar_phase_meV_per_formula_unit": {"monoclinic (P2₁/c)": {"r²SCAN+rVV10": -29.2, "r²SCAN": -44.7, "PBEsol": -46.7, "LDA": -34.3, "HSE06": -55.7, "methods_agree_on_the_sign": "yes"}, "antipolar orthorhombic (Pbca)": {"r²SCAN+rVV10": -12.7, "r²SCAN": -9.7, "PBEsol": -9.8, "LDA": -8.7, "HSE06": -6.8, "methods_agree_on_the_sign": "yes"}, "tetragonal (P4₂/nmc)": {"r²SCAN+rVV10": -18.0, "r²SCAN": -16.4, "PBEsol": -17.1, "LDA": -22.3, "HSE06": -21.9, "methods_agree_on_the_sign": "yes"}}, "lowest_of_these": {"r²SCAN+rVV10": "monoclinic", "r²SCAN": "monoclinic", "PBEsol": "monoclinic", "LDA": "monoclinic", "HSE06": "monoclinic"}, "r²SCAN+rVV10_over_the_polar_phase_in_two_other_quasi_random_arrangements_searched_once_meV_per_formula_unit": [{"monoclinic": -30.0, "antipolar": -24.2, "tetragonal": -27.4}, {"monoclinic": -65.3, "antipolar": -41.1, "tetragonal": -73.1}], "changes": {"from": "Hf0.5Zr0.5O2, stress-free", "the monoclinic (P2₁/c) phase's energy over the polar phase's, in meV per formula unit": {"r²SCAN+rVV10": 9.7, "r²SCAN": 11.0, "PBEsol": 9.7, "LDA": 9.9, "HSE06": 9.9, "methods_agree_on_the_sign": "yes"}, "the antipolar orthorhombic (Pbca) phase's energy over the polar phase's, in meV per formula unit": {"r²SCAN+rVV10": 4.1, "r²SCAN": 3.3, "PBEsol": 4.2, "LDA": 7.2, "HSE06": 3.7, "methods_agree_on_the_sign": "yes"}, "the tetragonal (P4₂/nmc) phase's energy over the polar phase's, in meV per formula unit": {"r²SCAN+rVV10": -71.9, "r²SCAN": -72.8, "PBEsol": -67.6, "LDA": -61.5, "HSE06": -76.1, "methods_agree_on_the_sign": "yes"}, "the polar phase's gap, in eV": {"r²SCAN+rVV10": -1.73, "r²SCAN": -1.68, "PBEsol": -1.62, "LDA": -1.65, "HSE06": -1.74, "methods_agree_on_the_sign": "yes"}, "the polar phase's last filled and first empty levels, in eV": {"HSE06": [1.0, -0.74]}}, "phases": {"polar orthorhombic (Pca2₁)": {"search": "PET-MAD relaxed 395 starts, of which 225 kept this phase, and r²SCAN+rVV10 refined 7.", "r²SCAN+rVV10": {"a_b_c_A": [5.23, 5.048, 5.101], "volume_per_cation_site_A3": 33.67, "by_element": {"Ag": {"coordination": 4.6, "bond_A": 2.375, "bader_charge_e": 0.64}, "Hf": {"coordination": 6.5, "bond_A": 2.117, "bader_charge_e": 2.72}, "Zr": {"coordination": 6.5, "bond_A": 2.139, "bader_charge_e": 2.68}, "O": {"coordination": 3.3, "bond_A": 2.13, "bader_charge_e": -1.35}}, "mean_anion_shifts_from_fluorite_A": {"tetragonal_along_a": 0.312, "polar_along_c": 0.225, "antipolar_along_c": 0.219}, "rms_shift_from_the_pure_phase_A": 0.2}, "r²SCAN": {"a_b_c_A": [5.25, 5.06, 5.114]}, "PBEsol": {"a_b_c_A": [5.223, 5.042, 5.093]}, "LDA": {"a_b_c_A": [5.169, 5.003, 5.052]}, "gap_eV": {"r²SCAN+rVV10": 2.85, "r²SCAN": 2.9, "PBEsol": 2.41, "LDA": 2.4, "HSE06": 3.98}, "lowest_sites_found": [{"what": "anion vacancy", "bonded_sites": ["Ag", "Hf", "Zr"], "nearest_dopant_A": 2.2, "nearest_vacancy_A": 3.0}, {"what": "anion vacancy", "bonded_sites": ["Ag", "Hf", "Zr"], "nearest_dopant_A": 2.0, "nearest_vacancy_A": 5.1}, {"what": "anion vacancy", "bonded_sites": ["Ag", "Hf", "Zr"], "nearest_dopant_A": 2.0, "nearest_vacancy_A": 3.0}]}, "monoclinic (P2₁/c)": {"search": "PET-MAD relaxed 211 starts, of which 211 kept this phase, and r²SCAN+rVV10 refined 7.", "r²SCAN+rVV10": {"a_b_c_A": [5.303, 5.12, 5.195], "angles_deg": [90.0, 90.0, 99.2], "volume_per_cation_site_A3": 34.81, "by_element": {"Ag": {"coordination": 3.5, "bond_A": 2.263, "bader_charge_e": 0.63}, "Hf": {"coordination": 6.5, "bond_A": 2.118, "bader_charge_e": 2.71}, "Zr": {"coordination": 6.4, "bond_A": 2.13, "bader_charge_e": 2.67}, "O": {"coordination": 3.3, "bond_A": 2.127, "bader_charge_e": -1.34}}}, "r²SCAN": {"a_b_c_A": [5.328, 5.14, 5.199], "angles_deg": [90.0, 90.0, 99.4]}, "PBEsol": {"a_b_c_A": [5.303, 5.12, 5.186], "angles_deg": [90.0, 90.0, 99.6]}, "LDA": {"a_b_c_A": [5.251, 5.075, 5.15], "angles_deg": [90.0, 90.0, 99.6]}, "gap_eV": {"r²SCAN+rVV10": 2.71, "r²SCAN": 2.74, "PBEsol": 2.32, "LDA": 2.24, "HSE06": 3.86}, "last_filled_and_first_empty_levels'_shifts_from_the_polar_phase_eV": {"HSE06": [0.05, -0.07]}, "lowest_sites_found": [{"what": "anion vacancy", "bonded_sites": ["Ag", "Hf", "Zr"], "nearest_dopant_A": 2.1, "nearest_vacancy_A": 4.7}, {"what": "anion vacancy", "bonded_sites": ["Ag", "Hf", "Zr"], "nearest_dopant_A": 2.0, "nearest_vacancy_A": 2.9}, {"what": "anion vacancy", "bonded_sites": ["Ag", "Hf", "Zr"], "nearest_dopant_A": 2.1, "nearest_vacancy_A": 2.9}]}, "antipolar orthorhombic (Pbca)": {"search": "PET-MAD relaxed 259 starts, of which 226 kept this phase, and r²SCAN+rVV10 refined 12.", "r²SCAN+rVV10": {"a_b_c_A": [5.239, 4.999, 5.112], "volume_per_cation_site_A3": 33.47, "by_element": {"Ag": {"coordination": 5.2, "bond_A": 2.429, "bader_charge_e": 0.64}, "Hf": {"coordination": 6.6, "bond_A": 2.121, "bader_charge_e": 2.72}, "Zr": {"coordination": 6.5, "bond_A": 2.136, "bader_charge_e": 2.67}, "O": {"coordination": 3.3, "bond_A": 2.13, "bader_charge_e": -1.35}}}, "r²SCAN": {"a_b_c_A": [5.249, 5.018, 5.127]}, "PBEsol": {"a_b_c_A": [5.231, 4.996, 5.104]}, "LDA": {"a_b_c_A": [5.19, 4.954, 5.06]}, "gap_eV": {"r²SCAN+rVV10": 2.92, "r²SCAN": 3.0, "PBEsol": 2.5, "LDA": 2.42, "HSE06": 4.05}, "last_filled_and_first_empty_levels'_shifts_from_the_polar_phase_eV": {"HSE06": [-0.15, -0.08]}, "lowest_sites_found": [{"what": "anion vacancy", "bonded_sites": ["Ag", "Zr", "Zr"], "nearest_dopant_A": 2.1, "nearest_vacancy_A": 2.7}, {"what": "anion vacancy", "bonded_sites": ["Ag", "Hf", "Zr"], "nearest_dopant_A": 2.0, "nearest_vacancy_A": 4.7}, {"what": "anion vacancy", "bonded_sites": ["Ag", "Hf", "Hf"], "nearest_dopant_A": 2.0, "nearest_vacancy_A": 2.7}]}, "tetragonal (P4₂/nmc)": {"search": "PET-MAD relaxed 307 starts, of which 255 kept this phase, and r²SCAN+rVV10 refined 12.", "r²SCAN+rVV10": {"a_b_c_A": [5.101, 5.101, 5.156], "volume_per_cation_site_A3": 33.54, "by_element": {"Ag": {"coordination": 5.6, "bond_A": 2.437, "bader_charge_e": 0.67}, "Hf": {"coordination": 6.5, "bond_A": 2.124, "bader_charge_e": 2.73}, "Zr": {"coordination": 6.6, "bond_A": 2.148, "bader_charge_e": 2.69}, "O": {"coordination": 3.4, "bond_A": 2.143, "bader_charge_e": -1.35}}, "rms_shift_from_the_pure_phase_A": 0.34, "share_of_Hf_and_Zr_with_eight_bonds_of_those_that_vacancies_allow": 0.48}, "r²SCAN": {"a_b_c_A": [5.115, 5.113, 5.174]}, "PBEsol": {"a_b_c_A": [5.095, 5.093, 5.146]}, "LDA": {"a_b_c_A": [5.051, 5.051, 5.095]}, "gap_eV": {"r²SCAN+rVV10": 3.42, "r²SCAN": 3.48, "PBEsol": 3.0, "LDA": 2.9, "HSE06": 4.66}, "last_filled_and_first_empty_levels'_shifts_from_the_polar_phase_eV": {"HSE06": [-0.04, 0.64]}, "lowest_sites_found": [{"what": "anion vacancy", "bonded_sites": ["Ag", "Zr", "Zr", "Zr"], "nearest_dopant_A": 2.1, "nearest_vacancy_A": 3.3}, {"what": "anion vacancy", "bonded_sites": ["Ag", "Hf", "Hf", "Hf"], "nearest_dopant_A": 2.1, "nearest_vacancy_A": 5.3}, {"what": "anion vacancy", "bonded_sites": ["Ag", "Zr", "Zr", "Zr"], "nearest_dopant_A": 2.1, "nearest_vacancy_A": 3.3}]}, "non-polar orthorhombic (Pbcn)": {"search": "PET-MAD relaxed 523 starts, of which 13 kept this phase, and r²SCAN+rVV10 refined 5.", "not_found": "In r²SCAN+rVV10 it relaxed to a structure nearer to the cubic phase. It ended 0.42 Å rms from the pure cubic phase, with 9 atoms over 0.7 Å from its sites, and 25% of the way to the antipolar phase. That end lies at +7.1 meV per formula unit from the polar phase."}}, "r²SCAN+rVV10_structure_of_the_polar_phase": {"cell_A": [[10.459, 0.0, 0.0], [0.0, 10.097, 0.0], [0.0, 0.0, 10.201]], "fractional_positions": {"Ag": "0.0030 0.9736 0.0025; 0.2538 0.4719 0.2465", "Hf": "0.0166 0.0161 0.4886; 0.9816 0.2425 0.7526; 0.0153 0.5054 0.5064; 0.9770 0.7255 0.2623; 0.2674 0.2484 0.5070; 0.2594 0.7409 0.4864; 0.5043 0.2450 0.2645; 0.4865 0.2462 0.7533; 0.5067 0.5125 0.9955; 0.5133 0.5166 0.4983; 0.4791 0.7419 0.2478; 0.7358 0.0150 0.7496; 0.7652 0.2436 0.0002; 0.7698 0.2447 0.5003; 0.7498 0.7430 0.0110", "Zr": "0.9861 0.2432 0.2425; 0.0165 0.5141 0.0052; 0.0029 0.7478 0.7435; 0.2524 0.0260 0.2534; 0.2306 0.0095 0.7428; 0.2531 0.2360 0.9861; 0.2328 0.5060 0.7466; 0.2594 0.7448 0.9948; 0.5107 0.0108 0.0036; 0.5157 0.0062 0.5031; 0.4799 0.7437 0.7448; 0.7433 0.0095 0.2451; 0.7289 0.5069 0.2518; 0.7371 0.5129 0.7559; 0.7658 0.7498 0.5079", "O": "0.1435 0.1391 0.1304; 0.1223 0.1533 0.3748; 0.1324 0.1438 0.6189; 0.1231 0.1562 0.8623; 0.0687 0.4060 0.1687; 0.1832 0.4152 0.4705; 0.0601 0.4145 0.6911; 0.1850 0.4139 0.9352; 0.1058 0.6961 0.1153; 0.1054 0.6446 0.3861; 0.1377 0.6493 0.6273; 0.1141 0.6337 0.8720; 0.1650 0.9015 0.3866; 0.0755 0.9056 0.6453; 0.1525 0.8815 0.8847; 0.3916 0.1473 0.1294; 0.3741 0.1181 0.3773; 0.3887 0.1115 0.6270; 0.3623 0.1007 0.8781; 0.4281 0.3506 0.4237; 0.3168 0.3350 0.6886; 0.4274 0.3439 0.9296; 0.3844 0.6249 0.1142; 0.3711 0.6183 0.3755; 0.3811 0.6082 0.6209; 0.3631 0.6098 0.8694; 0.3218 0.8728 0.1477; 0.4179 0.8602 0.4055; 0.3241 0.8511 0.6539; 0.4265 0.8510 0.9120; 0.6379 0.1448 0.1300; 0.6238 0.1419 0.3799; 0.6361 0.1498 0.6285; 0.6095 0.1444 0.8808; 0.5490 0.4146 0.1767; 0.6729 0.4040 0.4231; 0.5659 0.4145 0.6811; 0.6793 0.4152 0.9312; 0.6288 0.6431 0.1280; 0.6128 0.6499 0.3757; 0.6359 0.6437 0.6269; 0.6107 0.6489 0.8776; 0.5782 0.9030 0.1698; 0.6797 0.9082 0.4240; 0.5759 0.9060 0.6714; 0.6901 0.9127 0.9274; 0.8830 0.1129 0.1229; 0.8692 0.1096 0.3724; 0.8859 0.1099 0.6198; 0.8546 0.1247 0.8648; 0.8106 0.3418 0.1789; 0.9307 0.3455 0.4231; 0.8159 0.3503 0.6703; 0.9234 0.3582 0.9219; 0.8730 0.5997 0.1333; 0.8587 0.6072 0.3817; 0.8894 0.6135 0.6321; 0.8680 0.6492 0.8843; 0.8421 0.8505 0.1603; 0.9224 0.8508 0.4175; 0.8292 0.8511 0.6851"}}, "notes_on_the_results": {"doubts": ["The cell that is listed as tetragonal is so only on average. It has distorted with the cell's own period, and only 48% of the Hf and Zr that could have eight bonds keep them. An undistorted tetragonal phase would lie higher."]}, "run_times": ["one phase's search with PET-MAD, and its r²SCAN+rVV10 relaxations in our DFT code, 20 runs (93 atoms): 876 to 11,252 s each on 8 vCPUs (AMD EPYC, AMD EPYC 9755, Intel Xeon).", "tighter r²SCAN+rVV10 relaxations of the phases in our DFT code, 12 runs (93 atoms): 57 to 243 s each on 8 vCPUs (AMD EPYC 9755).", "r²SCAN+rVV10 single points in our DFT code, with a search for lower electronic states and Bader charges (93 atoms): 1,566 s on 8 vCPUs (AMD EPYC 9755).", "the phases, bands and saddle relaxed again in r²SCAN, in our DFT code, with steps from PET-MAD (93 atoms): 1,704 s on 8 vCPUs (AMD EPYC 9755).", "tighter r²SCAN relaxations of the phases in our DFT code (93 atoms): 337 s on 8 vCPUs (AMD EPYC 9755).", "r²SCAN single points in our DFT code, with a search for lower electronic states (93 atoms): 881 s on 8 vCPUs (AMD EPYC 9755).", "the phases, bands and saddle relaxed again in PBEsol, in our DFT code, with steps from PET-MAD (93 atoms): 1,544 s on 8 vCPUs (AMD EPYC 9755).", "tighter PBEsol relaxations of the phases in our DFT code (93 atoms): 162 s on 8 vCPUs (AMD EPYC 9755).", "PBEsol single points in our DFT code, with a search for lower electronic states (93 atoms): 161 s on 8 vCPUs (AMD EPYC 9755).", "the phases, bands and saddle relaxed again in LDA, in our DFT code, with steps from PET-MAD (93 atoms): 911 s on 8 vCPUs (AMD EPYC 9755).", "tighter LDA relaxations of the phases in our DFT code (93 atoms): 220 s on 8 vCPUs (AMD EPYC 9755).", "LDA single points in our DFT code, with a search for lower electronic states (93 atoms): 135 s on 8 vCPUs (AMD EPYC 9755).", "HSE06 single points in our DFT code, with a search for lower electronic states, 2 runs (93 atoms): 21 to 69 s each on one H100.", "r²SCAN+rVV10 single points in our DFT code, with a search for lower electronic states, 2 runs (93 atoms): 249 to 285 s each on 8 vCPUs (AMD EPYC 9755)."]}